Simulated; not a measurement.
{"formula": "Na4Cr3UO14", "space_group": "P-1", "property": "relaxed structure and formation energy", "method": {"name": "r²SCAN", "program": "dft", "known_error": "On compounds of Pa to Cm in our tests, with or without rVV10, it missed over 50 measured formation enthalpies by 0.07 to 0.08 eV per atom and 147 volumes by 2.2% on average. Its competing phases and elements may have used any of our builds. Put on one zero, their energies agreed within 0.13 meV per atom in nine of ten, but about one magnetic run in fifty ended in another state."}, "notes": ["The values with spin–orbit coupling rest on a further run, with no atom moved. All the others leave it out. With Pa to Cm we haven't tested the coupling's effect on the formation energy against measurement, and it can differ much between functionals and between programs.", "The hull is built from a list of measured and predicted phases of these elements, in the same method. Most of those were relaxed by a learned potential and then loosely by DFT, which in a few left the potential's cell as it was.", "In our tests the cohesive energies of 22 transition metals missed by 0.4 eV per atom on average, and a compound carries its elements' errors in proportion.", "In our tests the cohesive energies of Th to Cm missed by up to 1 eV per atom.", "A label such as Na1 counts that element's sites, in the structure's order.", "Our list of phases has no other structure of this formula, so none was compared.", "Uranium has no stable isotope, so this crystal is radioactive.", "Where empty 5f levels set the gap, that in r²SCAN can be far narrower than a hybrid functional's, and we haven't tested it against measurement.", "With spin–orbit coupling a gap in r²SCAN is usually too narrow, so it needn't be nearer the real one than the gap without."], "caution": "Some of these results are doubtful; see the notes after them.", "values": {"formation_energy_eV_per_atom": -2.248, "energy_above_hull_meV_per_atom": 0, "cohesive_energy_eV_per_atom": 4.98, "band_gap_eV": 2.44, "gap_is_direct": true, "least_direct_gap_eV": 2.44, "density_g_per_cm3": 3.73, "volume_Å3_per_atom": 14.38, "magnetic_order": "none", "formation_energy_with_spin_orbit_eV_per_atom": -2.254, "band_gap_with_spin_orbit_eV": 2.26, "least_direct_gap_with_spin_orbit_eV": 2.26, "dimensions_of_bonding": 3, "is_polar": false, "nearest_neighbours_Å": {"Cr–O": 1.61, "U–O": 1.8, "Na–O": 2.31}, "neighbours": {"Na1 and Na4": "6 O at 2.31 to 2.76 Å [more O from 3.06 Å]", "Na2": "7 O at 2.34 to 2.57 Å", "Na3": "7 O (6 at 2.34 to 2.55 and 1 at 2.93 Å) [1 more O at 3.51 Å]", "Cr1, Cr2 and Cr3": "4 O at 1.61 to 1.69 Å [CrO₄ tetrahedron]", "U": "7 O (2 at 1.80 and 5 at 2.33 to 2.39 Å, the nearest two 177° apart) [distorted UO₇ pentagonal bipyramid]", "O1, O5, O6 and O11": "1 Cr at 1.61 to 1.62 Å and 2 Na at 2.31 to 2.57 Å", "O2, O7, O12 and O14": "1 Cr at 1.66 to 1.69 Å, 1 U at 2.33 to 2.39 Å and 1 Na at 2.45 to 2.74 Å", "O3 and O8": "1 Cr at 1.62 to 1.64 Å and 3 Na at 2.34 to 2.76 Å", "O4 and O13": "1 U at 1.80 Å and 2 Na at 2.34 to 2.57 Å", "O9": "1 Cr at 1.67 Å, 1 U at 2.38 Å and 1 Na at 2.44 Å", "O10": "1 Cr at 1.63 Å and 3 Na (1 at 2.35, 1 at 2.46 and 1 at 2.93 Å)"}, "shortest_distances_of_other_pairs_Å": {"Na–Cr": 3.12, "Na–U": 3.42, "Na–Na": 3.6, "Cr–U": 3.68, "Cr–Cr": 3.71}, "lowest_mixture_of_other_formulas": [{"formula": "Na2Cr2O7", "space_group": "P-1", "share_of_atoms": 0.75, "formation_energy_eV_per_atom": -1.956, "structure_is_from": "the Materials Project"}, {"formula": "Na2U2O7", "space_group": "C2/m", "share_of_atoms": 0.25, "formation_energy_eV_per_atom": -3.025, "structure_is_from": "the Materials Project"}], "energy_above_that_mixture_meV_per_atom": -25}, "measured": ["Measured at an unlisted temperature: a = 7.155 Å, b = 8.442 Å, c = 11.510 Å, α = 80.20°, β = 79.31° and γ = 70.42° (Krivovichev and Burns, Zeitschrift für anorganische und allgemeine Chemie 629, 1965, 2003; COD 1534037). The relaxed volume is 1.0% smaller. In the measured cell, the relaxed fractional coordinates put every atom within 0.13 Å of its measured place.", "Measured: volume 14.53 Å³/atom (diffraction)."], "structure": {"cell": {"a": 7.122, "b": 8.449, "c": 11.494, "alpha": 80.51, "beta": 79.11, "gamma": 69.58}, "sites": [["Na", "2i", 0.0433, 0.4102, 0.1754], ["Na", "2i", 0.2206, 0.9632, 0.7147], ["Na", "2i", 0.2686, 0.7187, 0.0146], ["Na", "2i", 0.3459, 0.3496, 0.5426], ["Cr", "2i", 0.0214, 0.7631, 0.544], ["Cr", "2i", 0.2519, 0.1621, 0.9762], ["Cr", "2i", 0.4788, 0.5812, 0.7606], ["U", "2i", 0.3178, 0.8817, 0.2658], ["O", "2i", 0.0473, 0.5748, 0.6124], ["O", "2i", 0.0502, 0.0973, 0.3545], ["O", "2i", 0.063, 0.3312, 0.9491], ["O", "2i", 0.1274, 0.8306, 0.2114], ["O", "2i", 0.1444, 0.1851, 0.545], ["O", "2i", 0.2293, 0.0043, 0.925], ["O", "2i", 0.2421, 0.7659, 0.466], ["O", "2i", 0.247, 0.6732, 0.8224], ["O", "2i", 0.2509, 0.1267, 0.1234], ["O", "2i", 0.369, 0.4639, 0.1403], ["O", "2i", 0.4638, 0.2865, 0.3467], ["O", "2i", 0.4688, 0.194, 0.9119], ["O", "2i", 0.4851, 0.0774, 0.6792], ["O", "2i", 0.507, 0.5951, 0.2962]], "relaxed_in": "r²SCAN", "before_relaxation": {"source": "a measured one from the Crystallography Open Database", "space_group": "P-1", "cell": {"a": 7.155, "b": 8.442, "c": 11.51, "alpha": 80.2, "beta": 79.31, "gamma": 70.42}, "sites": [["Na", "2i", 0.0458, 0.4059, 0.176], ["Na", "2i", 0.2204, 0.9615, 0.7111], ["Na", "2i", 0.2725, 0.719, 0.0123], ["Na", "2i", 0.3415, 0.3638, 0.5371], ["Cr", "2i", 0.0141, 0.7646, 0.5458], ["Cr", "2i", 0.2551, 0.1632, 0.9748], ["Cr", "2i", 0.4827, 0.579, 0.7582], ["U", "2i", 0.3185, 0.8799, 0.2676], ["O", "2i", 0.0378, 0.5744, 0.6123], ["O", "2i", 0.0573, 0.1, 0.3495], ["O", "2i", 0.066, 0.332, 0.9499], ["O", "2i", 0.1301, 0.8291, 0.2139], ["O", "2i", 0.149, 0.1834, 0.5448], ["O", "2i", 0.2288, 0.0061, 0.924], ["O", "2i", 0.2344, 0.7704, 0.4694], ["O", "2i", 0.2535, 0.6667, 0.8211], ["O", "2i", 0.2574, 0.1241, 0.1217], ["O", "2i", 0.3662, 0.4687, 0.1413], ["O", "2i", 0.4614, 0.2823, 0.3448], ["O", "2i", 0.4709, 0.1976, 0.9085], ["O", "2i", 0.4879, 0.076, 0.6789], ["O", "2i", 0.4994, 0.5934, 0.3045]]}}, "notes_on_the_results": {"notes": ["DFT reaches this structure both by itself and after a learned potential has taken the relaxation's first steps. No distortion of lower symmetry was looked for, except any that an order of spins or orbitals brings, so the crystal may be unstable against one.", "Through its 6 to 7 O, each Na shares a face with 0 to 1 U, edges with 1 to 4 Na, 0 to 1 Cr and 0 to 1 U, and corners with 2 to 3 Na, 3 to 5 Cr and 0 to 1 U. Through its 4 O, Cr1 shares corners with 6 Na and 2 U. Through its 4 O, Cr2 shares an edge with 1 Na, and corners with 5 Na and 2 U. Through its 4 O, Cr3 shares edges with 2 Na, and corners with 5 Na and 1 U. Through its 7 O, U shares a face with 1 Na, edges with 2 Na, and corners with 2 Na and 5 Cr.", "The formation energy is relative to bcc Na, antiferromagnetic bcc Cr, α-U and O₂ molecules.", "The relaxed crystal is itself among the listed phases, one from the Materials Project, and the Materials Project or the COD lists a sample in its space group.", "No moments survive from a start with parallel spins.", "The band gap is direct, at a point near k = (0.1, −0.19, 0.11). The valence bands are as high at the zone-boundary point k = (0, 0.5, 0), to within 0.01 eV. The conduction bands are as low at Γ, to within 0.01 eV. Here k is in the reciprocal axes of the conventional cell.", "Its band edges weren't searched for again with spin–orbit coupling, so its gap with that may be too wide."]}, "run_times": {"relaxation_and_ground_state": ["The learned potential PET-OMat, first guess at the structure, which DFT may not use (44 atoms): 15 s on 4 vCPUs (AMD EPYC).", "r²SCAN single point, 4 runs (44 atoms): from 10 s (12 k-points) to 65 s (80 k-points) on 16 vCPUs, summing to 2.0 min.", "r²SCAN relaxation, 2 runs (44 atoms): 1.7 min (12 k-points, 8 steps) and 4.2 min (18 k-points, 12 steps) on 16 vCPUs (AMD EPYC).", "r²SCAN single point with band energies, 2 runs (44 atoms, 18 k-points): 30 s (bands at 56 k-points) and 43 s (bands at 94 k-points) on 16 vCPUs (AMD EPYC).", "r²SCAN+SOC single point with band energies (44 atoms, 12 k-points, bands at 16 k-points): 41 s on 16 vCPUs (AMD EPYC).", "Together these used 2.6 vCPU-hours."]}}